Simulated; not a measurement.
{"formula": "Ca2GeS4", "space_group": "P2_1", "property": "Bader charges", "method": {"name": "r²SCAN, with Bader's analysis of the density", "program": "our DFT code", "known_error": "In our tests on over 100 crystals, our DFT code's and VASP's mean charges of an element differed by 0.01 e in the median, and by about 0.3 e at most, in perchlorates, where our DFT code's match a calculation with all the electrons."}, "notes": ["A Bader charge is not an oxidation state: in a salt it's usually smaller, and in an alloy it also counts how the atoms share the space.", "Our own script averages the atoms' charges, and gives any maximum of the density on a bond between two like atoms of a non-metal or metalloid to those atoms.", "The remaining notes are on the crystal's structure and ground state.", "The gap in r²SCAN is typically 20 to 30% too narrow, by our tests."], "caution": "The crystal's structure or ground state is in some doubt; see the notes after the results.", "structure": {"cell": {"a": 6.539, "b": 6.745, "c": 7.68, "beta": 107.41}, "sites": [["Ca", "2a", 0.2194, 0, 0.0525], ["Ca", "2a", 0.2513, 0.0196, 0.5621], ["Ge", "2a", 0.241, 0.4651, 0.8083], ["S", "2a", 0.0112, 0.7327, 0.2608], ["S", "2a", 0.0338, 0.7311, 0.7533], ["S", "2a", 0.4304, 0.4073, 0.0927], ["S", "2a", 0.44, 0.4196, 0.6246]], "relaxed_in": "r²SCAN", "starting_structure": "a calculated one from the Open Quantum Materials Database"}, "values": {"mean_charges_e": {"Ca": 1.56, "Ge": 1.41, "S": -1.13}, "mean_basin_volumes_Å3": {"Ca": 13.8, "Ge": 12.1, "S": 30.5}}, "ground_state": {"method": "r²SCAN", "program": "our DFT code", "energy_above_hull_meV_per_atom": 58, "magnetic_order": "none"}, "notes_on_the_results": {"notes": ["The remaining notes are on the crystal's structure and ground state.", "The crystal lies 58 meV per atom above another structure of this formula, one from the Materials Project in space group Pnma."]}, "run_times": {"this_property": ["Our DFT code, r²SCAN single point with Bader charges (14 atoms, 120 k-points): 58 s on 4 vCPUs (Intel Xeon)."]}}